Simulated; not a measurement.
{"property": "how strain changes a hop's barrier", "host": "wurtzite GaN", "formula": "GaN", "defect": "an interstitial Ta", "symbol": "Ta_i", "method": "Plane-wave PAW DFT, in a supercell of 156 sites with one k-point away from Γ, Gaussian smearing of 0.01 eV and no symmetry, at 0 K and without vibrations, dispersion or spin–orbit coupling. The starts are the lowest form and the highest saddle of the lowest path for long-range travel that a search with elastic bands had found in r²SCAN, without strain and with an older build. r²SCAN relaxed the atoms to 0.005 eV/Å without strain, and to 0.01 at each strain of the series. The saddle, to twice those forces, came from a minimum-mode search that tested its curvature and order once but not its ends, and was mostly followed by relaxations across that mode and our own Newton steps along it. HSE06 and PBEsol each moved the atoms again, without strain. Each method has its own lattice and elastic constants, and its cutoff's middle is 570 eV in r²SCAN, 510 eV in HSE06 and 510 eV in PBEsol. Each relaxed cell was searched for lower electronic states, with an open shell's net spin held. A strained one starts from the unstrained structure and magnetic order, so another form may come lower under strain. Dipoles come from the stress less the perfect supercell's, averaged over the defect's own symmetry. Charged formation energies have Kumagai and Oba's correction, with r²SCAN's static permittivity and its slope in the strain. Their dipoles take the band edge's own slope, in place of the program's estimated offset. A barrier is a plain difference of energies.", "known_error": "This kind missed its check against measurements. The main methods missed five measured migration volumes, all small, by 93% of their mean size on average. Only one was in a host with a gap, germanium, where r²SCAN has the right sign but over twice the size. No saddle's anisotropy was checked. A migration volume can depend on the supercell's size, mostly in oxides and Ge. In r²SCAN a larger supercell changed 13 of 77 migration volumes by over 10% and 0.5 Å³, with a median of 19% among those. Ten of them were among the 32 in oxides, and two among the five in Ge.", "definitions": "Strain and stress are positive in tension. The conventional cell's a lies along x and its b in the plane of x and y, and tensors are listed as xx, yy, zz, yz, xz and xy. The elastic dipole is minus the formation energy's slope in the strain, with the atoms' chemical potentials fixed. The relaxation volume is that energy's slope in the pressure, where 1 Å³ is 6.24 meV/GPa. It's the crystal's change of volume at a fixed number of sites. An atom's listed neighbours are only its nearest, and may leave out bonds that are over about a tenth longer. A charged defect's values depend on where its electrons go, and have the Fermi level tied to the valence band's top unless they name the conduction band. Where a strain splits either edge, dipoles and slopes take its mean. The barrier is the saddle's energy over the lowest form's, which needn't lie beside it, and leaves out the defect's formation. The migration dipole is the saddle's less the mean over the lowest form's orientations, and a positive migration volume means that pressure raises the barrier. Under biaxial strain the crystal is a film on the named plane with a free face, and under uniaxial stress a bar along the named direction with free sides, both by linear elasticity. Slopes are for the printed orientation under each equivalent plane or direction. The series takes at each sign the one that lowers the energy most, as if the defect could turn, and does so for the form and the saddle separately, so it gives the easiest copy of this hop, which needn't be enough for long-range travel. The barrier's slopes hold only while a strain splits the lowest form's orientations by less than kT.", "notes": ["In its lowest form the added Ta has taken a site of Ga, and the atom between the sites is the Ga that it ousted.", "Another saddle on the path lay within 0.15 eV of this one, and could become the highest under strain.", "Another form lay within 0.15 eV of the lowest, and could fall below it under strain.", "This charge needn't be the stable one at a given Fermi level.", "Without strain, one such path runs only within one plane, or any equivalent one, and the search found none as low that spreads further.", "All the methods share a supercell and k-point that needn't have the host's symmetry. Where an unpaired electron has nearly equal orbitals to choose from, that can pick one or turn the dipole.", "At a biaxial strain of -2% in r²SCAN, the lowest form may have changed its form, as an atom moved 0.54 Å and its energy is 56 meV lower than the stresses account for.", "At some strains the program doubted the state or energy of the saddle (changed_orbitals)."], "host_crystal": {"space_group": "P6_3mc", "a_b_c_Å": {"r²SCAN": [3.184, 3.184, 5.184], "HSE06": [3.185, 3.185, 5.178], "PBEsol": [3.183, 3.183, 5.185]}, "volume_per_atom_Å3": {"r²SCAN": 11.38, "HSE06": 11.37, "PBEsol": 11.37}, "bulk_modulus_GPa": {"r²SCAN": 196, "HSE06": 199, "PBEsol": 189}, "elastic_constants_in_r²SCAN_GPa": {"C11": 362, "C12": 133, "C13": 94, "C33": 400, "C44": 98, "C66": 115}, "band_gap_eV": {"r²SCAN": 2.37, "HSE06": 3.22, "PBEsol": 1.89}, "gap_under_pressure_meV_per_GPa": {"r²SCAN": 35.7, "HSE06": 38.6, "PBEsol": 34.9}}, "lowest_form": {"charge": 2, "net_spin_μB": 1, "structure_in_r²SCAN": {"point_group_within_0.04_Å": "m", "in_words": "One Ta has 3 N at 2.00 to 2.06 Å, 1 Ga at 2.43 Å, 1 N at 2.51 Å and 1 Ga at 2.88 Å, and lies 0.55 Å from a site of Ga, which in the perfect crystal has 4 neighbours at a mean 1.95 Å. One Ga lies between the sites, with 3 N at 1.95 to 2.00 Å, 1 Ta at 2.43 Å and 5 Ga at 2.45 to 2.58 Å. The largest moments, in μB, are 0.72 on Ta.", "nearest_atoms_Å": ["Ta -0.72 -0.41 -0.89", "Ga 0.72 0.41 0.89", "N -0.79 -0.46 1.77", "N 2.37 -0.42 1.63", "N -2.45 -1.41 -0.98", "N 0.82 2.27 1.63", "N -0.79 1.62 -1.17", "N 1.02 -1.49 -1.17", "Ga 2.54 -0.47 -0.50", "Ga 0.86 2.43 -0.50", "Ga 0.80 -1.54 2.42", "Ga -0.94 1.46 2.42", "N -0.74 -0.43 -3.40", "Ga 2.55 1.47 2.37", "Ga -2.43 -1.40 -2.98"]}, "Bader_charges_and_volumes_in_r²SCAN": "Ta +1.96 e and 13.2 Å³; Ga +0.83 e and 10.0 Å³; the perfect host's Ga +1.67 e and 9.2 Å³; the perfect host's N -1.67 e and 13.6 Å³", "elastic_dipole_eV": {"r²SCAN": [29.3, 29.4, 26.1, -2.0, -3.5, -0.1], "HSE06": [28.6, 29.0, 25.7, -2.1, -3.7, -0.3], "PBEsol": [28.6, 28.4, 23.3, -2.0, -3.4, 0.2]}, "relaxation_volume_Å3": {"r²SCAN": 23.1, "HSE06": 22.4, "PBEsol": 22.7}, "relaxation_volume_with_the_Fermi_level_at_the_conduction_band_Å3": {"r²SCAN": 34.5, "HSE06": 34.7, "PBEsol": 33.9}}, "saddle": {"charge": 2, "net_spin_μB": 1, "structure_in_r²SCAN": {"point_group_within_0.04_Å": "1", "in_words": "One Ta lies between the sites, with 1 N at 1.84 Å, 3 N at 2.21 to 2.35 Å, 2 Ga at 2.38 to 2.44 Å and 2 Ga at 2.62 to 2.66 Å. The host's other largest moves are Ga by 0.66 Å, N by 0.41 Å, Ga by 0.41 Å and Ga by 0.34 Å. The largest moments, in μB, are 0.41 on Ta, 0.15 on Ga, 0.11 on N and 0.10 on N.", "nearest_atoms_Å": ["Ta 0.00 0.00 0.00", "N 1.09 -1.19 0.88", "N -1.95 -0.78 0.69", "N -0.57 2.09 0.65", "N 1.02 1.17 -1.76", "Ga 1.18 -1.06 -1.78", "Ga 1.19 1.35 1.65", "Ga -0.56 -2.00 1.59", "Ga -0.58 2.22 -1.34"]}, "Bader_charges_and_volumes_in_r²SCAN": "Ta +1.58 e and 12.5 Å³", "elastic_dipole_eV": {"r²SCAN": [26.3, 41.9, 24.1, 1.4, 3.4, -0.8], "HSE06": [25.4, 40.9, 22.9, 1.4, 3.3, -0.6], "PBEsol": [25.6, 40.0, 21.1, 1.1, 3.1, -0.8]}, "relaxation_volume_Å3": {"r²SCAN": 25.1, "HSE06": 23.9, "PBEsol": 24.5}, "relaxation_volume_with_the_Fermi_level_at_the_conduction_band_Å3": {"r²SCAN": 36.5, "HSE06": 36.3, "PBEsol": 35.7}}, "hop": {"largest_moves_between_its_ends": "Ta by (-0.2, 0.4, 0.7) Å", "barrier_eV": {"r²SCAN": 1.2, "HSE06": 1.28, "PBEsol": 1.04}, "migration_dipole_eV": {"r²SCAN": [-3.0, 12.6, -2.0, 1.4, 3.4, -0.8], "HSE06": [-3.4, 12.1, -2.8, 1.4, 3.3, -0.6], "PBEsol": [-2.9, 11.5, -2.2, 1.1, 3.1, -0.8]}, "migration_volume_Å3": {"r²SCAN": 2.1, "HSE06": 1.6, "PBEsol": 1.8}, "slopes_of_the_barrier": {"meV_per_%_of_biaxial_strain": {"(0 0 1)": {"r²SCAN": -105, "HSE06": -101, "PBEsol": -97}}, "meV_per_%_of_strain_under_uniaxial_stress": {"[1 0 0]": {"r²SCAN": 68, "HSE06": 68, "PBEsol": 63}, "[1 1 0]": {"r²SCAN": -77, "HSE06": -78, "PBEsol": -72}, "[0 1 0]": {"r²SCAN": -97, "HSE06": -92, "PBEsol": -89}}}, "classical_rates_with_an_assumed_prefactor_of_1e13_per_s": {"at_400_°C": {"log10_of_hops_per_s": {"r²SCAN": 4.0, "HSE06": 3.4, "PBEsol": 5.2}, "factor_at_1_GPa_of_pressure": {"r²SCAN": 0.8, "HSE06": 0.84, "PBEsol": 0.82}, "range_of_the_methods_in_decades": 1.7}, "at_1000_°C": {"log10_of_hops_per_s": {"r²SCAN": 8.3, "HSE06": 7.9, "PBEsol": 8.9}, "factor_at_1_GPa_of_pressure": {"r²SCAN": 0.89, "HSE06": 0.91, "PBEsol": 0.9}, "range_of_the_methods_in_decades": 0.9}}}, "agreement_of_the_methods": "Each of the defect's volumes and slopes has 3 methods. Of the 9 that aren't close to zero, they agree on every sign, and their range is a median 7% of the largest size.", "series_in_r²SCAN": {"hydrostatic_pressure": {"volume_change_%": [-1.5, 0.0, 1.5], "pressure_GPa": [3.05, 0.0, -2.84], "lowest_form": {"mean_distance_from_Ta_to_its_3_nearest_N_Å": [2.035, 2.04, 2.045]}, "saddle": {"mean_distance_from_Ta_to_its_1_nearest_N_Å": [1.842, 1.841, 1.842]}, "barrier_eV": [1.233, 1.198, 1.159]}, "biaxial_strain_on_(0 0 1)": {"strain_%": [-2.0, -1.0, 0.0, 1.0, 2.0], "stress_GPa": [-9.67, -4.67, 0.0, 4.32, 8.31], "volume_change_per_unit_strain": 1.53, "lowest_form": {"mean_distance_from_Ta_to_its_3_nearest_N_Å": [1.977, 2.022, 2.04, 2.053, 2.066]}, "saddle": {"mean_distance_from_Ta_to_its_1_nearest_N_Å": [1.828, 1.834, 1.841, 1.849, 1.856]}, "barrier_eV": [1.5, 1.302, 1.198, 1.077, 0.925]}, "uniaxial_stress_along_[1 0 0]_unless_another_is_named": {"strain_%": [-1.0, 0.0, 1.0], "stress_GPa": [-3.1, 0.0, 2.98], "volume_change_per_unit_strain": 0.52, "lowest_form": {"direction": ["[1 0 0]", null, "[0 1 0]"], "mean_distance_from_Ta_to_its_3_nearest_N_Å": [2.035, 2.04, 2.045]}, "saddle": {"direction": ["[1 0 0]", null, "[0 1 0]"], "mean_distance_from_Ta_to_its_1_nearest_N_Å": [1.839, 1.841, 1.846]}, "barrier_eV": [1.131, 1.198, 1.093]}}, "run_times": ["r²SCAN relaxation and search for lower states of the perfect supercell, in the DFT code (156 atoms): 181 s on 8 vCPUs (AMD EPYC).", "r²SCAN relaxation and search for lower states, in the DFT code, 2 runs (157 atoms): 280 to 1,330 s each on 8 vCPUs (AMD EPYC, Intel Xeon).", "r²SCAN relaxations and searches for lower states under strain of the perfect supercell, in the DFT code, 4 runs (156 atoms): 207 to 513 s each on 8 vCPUs (AMD EPYC).", "r²SCAN relaxations and searches for lower states under strain, in the DFT code (157 atoms): 3,325 s on 8 vCPUs (AMD EPYC).", "r²SCAN saddle search and search for lower states, in the DFT code (157 atoms): 2,302 s on 8 vCPUs (AMD EPYC).", "r²SCAN saddle searches and searches for lower states under strain, in the DFT code (157 atoms): 7,782 s on 8 vCPUs (AMD EPYC).", "HSE06 relaxation and search for lower states of the perfect supercell, in the DFT code (156 atoms): 30 s on one H200.", "HSE06 relaxation and search for lower states, in the DFT code (157 atoms): 1,400 s on 16 vCPUs (Intel Xeon).", "HSE06 saddle search and search for lower states, in the DFT code (157 atoms): 20,568 s on 16 vCPUs (Intel Xeon).", "PBEsol relaxation and search for lower states of the perfect supercell, in the DFT code (156 atoms): 77 s on 8 vCPUs (AMD EPYC).", "PBEsol relaxation and search for lower states, in the DFT code (157 atoms): 617 s on 8 vCPUs (Intel Xeon).", "PBEsol saddle search and search for lower states, in the DFT code (157 atoms): 5,555 s on 8 vCPUs (Intel Xeon)."]}